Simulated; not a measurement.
{"formula": "Fe6CoPt", "space_group": "R-3m", "property": "electric field gradients and quadrupole couplings", "method": {"name": "r²SCAN", "program": "dft", "known_error": "These runs use the DFT code's usual PAW data, as the ground state did."}, "notes": ["The gradients are for atoms at rest. Vzz is the tensor's principal value of largest size. A coupling is the size of eQVzz/h, for the isotope's tabulated quadrupole moment Q (Stone, IAEA, INDC(NDS)-0833, 2021). A site's number counts its element's sites in the structure's order.", "Spin–orbit coupling is left out, which can move the gradients at and beside Pt. In our tests it moved some heavy elements' by next to nothing, and Bi's in Bi₂Se₃ by over half.", "We haven't compared a gradient at Pt with measurement, so the known error doesn't cover it.", "The gradients are those of the magnetic state, whose order, uneven filling of the orbitals or slight distortion can give a site a gradient or an asymmetry that the structure's symmetry forbids. Where it makes a site's atoms differ, the largest is given. An NQR line leaves out the hyperfine field of that order, which would split it.", "The remaining notes are on the crystal's structure and ground state.", "r²SCAN puts the magnetic metals Cr, Fe and Co too low in energy beside many of their compounds, so one that has been made can seem unstable, most of all where that element is among its competing phases.", "r²SCAN can give a metal moments that are too large, or that the real one lacks, and can choose the wrong order."], "caution": "Some of these results are doubtful; see the notes after them.", "structure": {"cell": {"a": 4.105, "c": 20.119}, "sites": [["Fe", "6c", 0, 0, 0.1207], ["Fe", "6c", 0, 0, 0.2505], ["Fe", "6c", 0, 0, 0.3714], ["Co", "3a", 0, 0, 0], ["Pt", "3b", 0, 0, 0.5]], "relaxed_in": "r²SCAN", "starting_structure": "a calculated one from the Alexandria database"}, "values": {"sites": {"Fe1": {"Vzz_1e21_V_per_m2": 1.06, "asymmetry": 0.0}, "Fe2": {"Vzz_1e21_V_per_m2": 0.05, "asymmetry": 0.0}, "Fe3": {"Vzz_1e21_V_per_m2": -0.8, "asymmetry": 0.0}, "Co": {"Vzz_1e21_V_per_m2": 0.33, "asymmetry": 0.0, "isotope": "59Co", "quadrupole_coupling_size_MHz": 3.37, "highest_NQR_line_MHz": 0.723}, "Pt": {"Vzz_1e21_V_per_m2": -1.07, "asymmetry": 0.0, "Vzz_axis": "along c (towards a neighbouring Fe)"}}}, "ground_state": {"method": "r²SCAN", "program": "dft", "energy_above_hull_meV_per_atom": 17, "magnetic_order": "ferromagnetic"}, "notes_on_the_results": {"notes": ["By Löwdin's projections in the DFT code, Pt's d orbitals hold 8.99 electrons, and dxy + dx²−y² − (dxz + dyz)/2 − dz² is 0.00, with z along the axis of Vzz. These counts move charge from anions to cations, so they compare only between sites with like neighbours, and to about 0.03 electron. A positive imbalance makes Vzz more positive, but uneven p orbitals, which aren't counted, often outweigh it.", "The gradient at Pt is what is left of large parts that cancel.", "At Fe1, Fe2, Fe3 and Co, a coarser mesh of k-points may change the gradient by up to a quarter, or by 0.04 × 10²¹ V/m² where it is small."]}, "run_times": {"this_property": ["r²SCAN single point with electric field gradients (8 atoms, 4,000 k-points, spin-polarised): 1.7 min on 16 vCPUs (Intel Xeon).", "r²SCAN single point with electric field gradients on a coarser k-mesh as a check (8 atoms, 2,048 k-points, spin-polarised): 77 s on 4 vCPUs (Intel Xeon).", "r²SCAN single point (8 atoms, 864 k-points, spin-polarised): 1.9 min on 4 vCPUs (Intel Xeon).", "Together these used 40 vCPU-minutes."]}}